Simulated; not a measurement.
{"material": "amorphous SiO₂/largely crystalline HfO₂ with an oxide layer of 75% V and 25% Sc", "family": "dipole layers between amorphous silica and largely crystalline hafnia", "design": {"dopant": "V", "codopant": "Sc", "share": 25}, "added_cations_1e14_per_cm2": {"Sc": 1.81, "V": 5.44}, "method": "Learned potentials made this structure. NEP89 quenched the two films, and PET-MAD relaxed them, and then, with every mass set to 25 u, melted the middle of the stack at 5000 K, held it at 3200 K for 4.5 ps, cooled it to 1400 K in 9 ps and then to 100 K, and relaxed it. r²SCAN at 500 eV (PAW, Γ point, dipole correction) then relaxed it for up to 12 steps, towards 0.12 eV/Å. Atoms tagged 0 stayed where the potentials put them, and those tagged 2 moved as one body. The undoped stacks' and crystalline oxides' values were calculated beforehand in the DFT code, with the same PAW files. A threshold shift is the vacuum step of a blank, which is the same stack with a layer of HfO₂, less this stack's.", "check_against_measurements": "This method missed its check: for six elements, differences between mean shifts were 0.32 V off, where 0.25 was allowed and predicting no change gives 0.44. That supports a large change's direction, and not its size. The other quantities are unchecked. Measured with Sc alone, in other stacks: −0.05 V for a whole film of its oxide, with fixed charge taken out (Adachi et al., ECS Transactions 11(4), 157, 2007). No measured shift was compared for V.", "limits": "There is no silicon channel, gate metal or fixed charge, and the layer was put at the interface by hand. The potentials have no explicit long-range electrostatics. PET-MAD's energies favour large dipoles more than r²SCAN's do, so it probably exaggerates differences between layers. The slab's free faces can set its gap. The melt's height is fixed by an assumed volume for each oxide, which the added thickness mostly repeats.", "note": "This is one small glass. Its step scatters from glass to glass by 0.6 to 1.2 V, depending on the layer, so only the mean of many is a prediction. A state's shares are as the DFT code divides it among the atoms, and another division would give other shares.", "zero_of_the_shifts": "The blank only adds HfO₂ to HfO₂, which should shift nothing, yet its vacuum step lies 0.26 ± 0.05 V from that of the stack with no layer, for an unknown cause. So the zero of these shifts is unsure by about that much, and those from the blank were mostly more negative than the measured ones. This layer's mean shift is negative from the blank and positive from the stack with no layer, so the calculation doesn't show which way it moves a threshold.", "threshold_shift_of_all_cells_V": {"mean": -0.127, "standard_error": 0.072, "cells": 121, "mean_from_the_stack_with_no_layer": 0.141}, "r2SCAN": {"vacuum_step_hafnia_less_silica_eV": -1.258, "slab_gap_eV": 1.841, "highest_filled_state_shares": {"O": 0.93, "Si": 0.0, "Hf": 0.06, "V": 0.01, "Sc": 0.0}, "lowest_empty_state_shares": {"O": 0.24, "Si": 0.0, "Hf": 0.03, "V": 0.72, "Sc": 0.01}, "threshold_shift_V": -0.402, "largest_force_left_eV_per_angstrom": 0.087, "dopants": {"Sc": {"effective_coordination_number": 4.81, "oxygen_bond_angstrom": 2.066, "share_of_its_oxygens_on_Si": 0.2, "share_of_its_oxygens_on_Hf": 0.7}, "V": {"effective_coordination_number": 3.86, "oxygen_bond_angstrom": 1.715, "share_of_its_oxygens_on_Si": 0.36, "share_of_its_oxygens_on_Hf": 0.56}}, "Si_O_Si_bridges": 40, "oxygens_on_one_Si": 16, "O_O_bonds": 0}, "structure_from_the_learned_potentials": {"cell_angstrom": [10.5, 10.5, 30.0], "elements": "O O O O O O Si O O O O Si O Si O O O O O O Si Si O O O Si O O Si Si O O Si O O O Si Si O O O Si O Si O Si O O O O O Si Si Si O O Si Si O Si O Si O Si O O O Si O O O Si O Hf Hf O O Hf O Hf Hf O O Hf O O Hf O O O O O Hf Hf Hf O O O O O O Hf O Hf O O O Hf O Hf O Hf Hf Hf O O Hf O O O O O O Hf O O O O O O O O Hf O O O Hf Hf O O Hf Hf O O V O V O O O O O O O V O V O O Sc O O V O O O O V O Sc", "tags": "01110010100100101010101110010100001011001011010001100111001001001101110112221122112222222111111122212222122211122111112121111222112112212122211111111111111111111111111111", "positions_angstrom": [[5.513, 0.102, 5.791], [9.777, 0.822, 10.26], [10.247, 6.284, 12.554], [6.126, 7.192, 10.79], [1.048, 9.253, 6.554], [4.401, 6.578, 8.679], [4.294, 3.22, 9.846], [0.268, 1.223, 5.749], [2.658, 0.261, 16.495], [9.171, 1.807, 7.736], [7.974, 6.078, 5.621], [0.588, 4.211, 16.349], [6.774, 4.021, 6.6], [9.333, 6.546, 8.363], [8.093, 0.437, 12.305], [2.059, 8.61, 8.868], [10.403, 0.151, 12.979], [5.366, 3.629, 8.681], [9.62, 6.576, 9.97], [2.837, 3.448, 9.241], [5.069, 7.697, 9.668], [8.251, 4.642, 6.4], [3.451, 6.525, 16.368], [5.608, 10.412, 12.718], [7.849, 7.259, 12.826], [6.03, 10.327, 8.805], [4.247, 4.987, 6.637], [6.479, 0.262, 10.267], [10.263, 1.562, 8.888], [2.357, 8.755, 10.427], [8.074, 7.434, 7.808], [4.642, 2.486, 6.382], [9.298, 1.867, 6.116], [9.106, 3.44, 5.678], [0.328, 3.553, 14.836], [2.879, 0.58, 6.29], [6.595, 0.784, 11.78], [8.997, 6.386, 13.585], [4.71, 0.629, 8.264], [7.489, 8.835, 5.694], [0.965, 5.784, 16.058], [4.408, 0.924, 6.674], [1.336, 7.711, 11.131], [2.8, 1.228, 11.427], [7.22, 0.104, 7.751], [2.001, 6.521, 17.057], [5.75, 8.758, 8.568], [9.016, 5.047, 7.789], [2.831, 7.26, 6.734], [1.711, 2.426, 11.315], [2.228, 10.3, 10.915], [1.318, 0.357, 6.67], [1.547, 7.996, 7.46], [1.479, 3.568, 10.156], [1.756, 5.771, 18.505], [1.2, 5.063, 10.704], [7.268, 7.373, 6.375], [4.265, 6.544, 7.057], [8.559, 2.062, 14.688], [5.257, 3.793, 7.069], [1.049, 0.831, 8.207], [6.325, 6.861, 12.395], [5.643, 7.14, 6.415], [7.098, 10.354, 6.139], [4.137, 1.736, 10.599], [3.921, 8.384, 10.591], [0.276, 7.023, 7.743], [9.617, 0.981, 11.877], [6.457, 5.225, 12.481], [0.214, 3.07, 9.305], [8.124, 0.929, 5.477], [0.348, 6.414, 11.063], [9.742, 4.12, 17.238], [0.537, 1.95, 24.092], [0.538, 7.205, 24.09], [5.79, 3.103, 24.514], [1.854, 3.461, 17.01], [4.768, 0.601, 17.235], [9.292, 8.354, 24.515], [9.289, 9.79, 22.986], [2.438, 3.54, 18.915], [0.063, 10.398, 15.866], [2.283, 8.352, 24.516], [7.537, 7.206, 24.095], [7.537, 0.7, 22.506], [4.037, 0.7, 22.503], [2.288, 4.539, 22.993], [5.788, 8.354, 24.523], [9.288, 5.912, 24.464], [5.803, 4.763, 20.92], [5.865, 2.158, 20.146], [2.422, 2.146, 20.623], [5.735, 8.685, 19.05], [0.559, 1.2, 20.469], [7.517, 0.759, 20.137], [9.731, 10.003, 20.714], [7.541, 3.427, 22.699], [4.038, 5.952, 22.508], [0.541, 5.943, 22.511], [9.283, 7.005, 15.029], [0.539, 3.417, 22.701], [4.037, 7.203, 24.095], [5.785, 0.662, 24.46], [2.287, 9.788, 22.985], [7.713, 9.241, 19.706], [0.538, 8.667, 22.692], [2.291, 5.91, 24.465], [5.789, 4.543, 22.989], [2.295, 10.077, 20.9], [4.058, 0.933, 20.391], [6.514, 6.753, 15.757], [5.787, 9.791, 22.991], [9.292, 4.541, 22.992], [2.278, 8.813, 19.338], [3.79, 7.549, 19.326], [4.344, 4.556, 18.847], [8.067, 7.697, 16.462], [5.858, 2.61, 17.328], [2.286, 3.099, 24.521], [9.246, 4.757, 20.571], [4.038, 3.426, 22.704], [8.209, 1.663, 18.496], [0.734, 7.857, 20.042], [4.204, 5.919, 20.443], [3.84, 2.045, 18.554], [9.287, 0.66, 24.459], [4.039, 8.674, 22.706], [0.537, 0.693, 22.507], [5.026, 0.986, 15.224], [0.546, 2.902, 19.264], [7.537, 5.953, 22.511], [9.003, 7.178, 20.574], [7.348, 6.0, 20.195], [9.288, 3.102, 24.518], [5.786, 5.912, 24.463], [2.337, 4.919, 20.795], [7.538, 1.956, 24.088], [9.087, 3.31, 18.973], [7.537, 8.674, 22.704], [2.286, 0.658, 24.457], [4.037, 1.952, 24.089], [4.821, 7.595, 15.417], [7.192, 4.338, 18.846], [9.499, 8.326, 17.991], [4.348, 0.193, 13.91], [3.775, 9.248, 14.448], [1.262, 10.006, 16.922], [7.054, 7.145, 18.41], [6.247, 0.139, 18.427], [7.869, 9.392, 15.564], [5.828, 7.258, 20.634], [4.664, 3.622, 13.775], [5.642, 10.074, 20.861], [9.194, 1.98, 20.723], [9.406, 3.255, 13.905], [6.452, 2.383, 11.951], [5.709, 3.345, 18.775], [3.153, 1.1, 13.01], [3.856, 10.068, 18.882], [0.482, 5.926, 20.396], [9.643, 2.606, 12.284], [5.201, 7.363, 13.394], [9.352, 8.577, 19.664], [4.45, 4.244, 11.09], [0.984, 10.492, 18.598], [1.706, 8.214, 17.292], [8.592, 4.773, 13.841], [5.497, 3.814, 12.446], [5.106, 8.956, 16.927], [9.019, 0.039, 14.521]]}, "structure_after_r2SCAN": {"cell_angstrom": [10.5, 10.5, 30.0], "elements": "O O O O O O Si O O O O Si O Si O O O O O O Si Si O O O Si O O Si Si O O Si O O O Si Si O O O Si O Si O Si O O O O O Si Si Si O O Si Si O Si O Si O Si O O O Si O O O Si O Hf Hf O O Hf O Hf Hf O O Hf O O Hf O O O O O Hf Hf Hf O O O O O O Hf O Hf O O O Hf O Hf O Hf Hf Hf O O Hf O O O O O O Hf O O O O O O O O Hf O O O Hf Hf O O Hf Hf O O V O V O O O O O O O V O V O O Sc O O V O O O O V O Sc", "tags": "01110010100100101010101110010100001011001011010001100111001001001101110112221122112222222111111122212222122211122111112121111222112112212122211111111111111111111111111111", "positions_angstrom": [[5.513, 0.102, 5.791], [9.756, 0.806, 10.229], [10.355, 6.124, 12.491], [6.236, 7.193, 10.683], [1.048, 9.253, 6.554], [4.401, 6.578, 8.679], [4.295, 3.196, 9.841], [0.268, 1.223, 5.749], [3.09, 0.312, 16.235], [9.171, 1.807, 7.736], [7.974, 6.078, 5.621], [1.015, 4.275, 16.049], [6.774, 4.021, 6.6], [9.333, 6.546, 8.363], [8.161, 0.446, 12.314], [2.059, 8.61, 8.868], [10.542, 0.256, 12.878], [5.366, 3.629, 8.681], [9.638, 6.566, 9.964], [2.837, 3.448, 9.241], [5.093, 7.688, 9.653], [8.251, 4.642, 6.4], [3.886, 6.434, 16.234], [5.665, 10.176, 12.552], [8.006, 7.214, 12.734], [6.03, 10.327, 8.805], [4.247, 4.987, 6.637], [6.553, 0.317, 10.227], [10.263, 1.562, 8.888], [2.384, 8.736, 10.422], [8.074, 7.434, 7.808], [4.642, 2.486, 6.382], [9.298, 1.867, 6.116], [9.106, 3.44, 5.678], [0.627, 3.633, 14.551], [2.879, 0.58, 6.29], [6.653, 0.705, 11.778], [9.145, 6.364, 13.528], [4.71, 0.629, 8.264], [7.489, 8.835, 5.694], [1.377, 5.855, 15.777], [4.408, 0.924, 6.674], [1.354, 7.702, 11.124], [2.835, 1.204, 11.411], [7.22, 0.104, 7.751], [2.399, 6.545, 16.818], [5.75, 8.758, 8.568], [9.016, 5.047, 7.789], [2.831, 7.26, 6.734], [1.742, 2.407, 11.321], [2.256, 10.277, 10.91], [1.318, 0.357, 6.67], [1.547, 7.996, 7.46], [1.496, 3.545, 10.154], [2.14, 5.793, 18.255], [1.274, 5.069, 10.618], [7.268, 7.373, 6.375], [4.265, 6.544, 7.057], [8.847, 2.13, 14.711], [5.257, 3.793, 7.069], [1.049, 0.831, 8.207], [6.518, 6.763, 12.24], [5.643, 7.14, 6.415], [7.098, 10.354, 6.139], [4.137, 1.696, 10.536], [3.946, 8.344, 10.595], [0.276, 7.023, 7.743], [9.645, 1.035, 11.832], [6.707, 5.127, 12.178], [0.214, 3.058, 9.326], [8.124, 0.929, 5.477], [0.402, 6.386, 11.007], [10.198, 4.176, 16.976], [1.048, 1.994, 23.815], [1.049, 7.249, 23.814], [6.301, 3.147, 24.237], [2.305, 3.538, 16.685], [5.268, 0.612, 16.989], [9.802, 8.399, 24.238], [9.8, 9.834, 22.71], [2.911, 3.572, 18.593], [0.468, 10.458, 15.676], [2.794, 8.396, 24.24], [8.048, 7.25, 23.818], [8.048, 0.745, 22.229], [4.548, 0.745, 22.227], [2.799, 4.583, 22.717], [6.299, 8.398, 24.246], [9.799, 5.956, 24.187], [6.299, 4.773, 20.641], [6.371, 2.189, 19.853], [2.915, 2.201, 20.349], [6.192, 8.716, 18.843], [1.053, 1.245, 20.2], [8.042, 0.771, 19.868], [10.192, 10.069, 20.43], [8.052, 3.471, 22.422], [4.549, 5.996, 22.232], [1.052, 5.988, 22.234], [9.608, 7.077, 14.876], [1.05, 3.462, 22.424], [4.548, 7.247, 23.818], [6.296, 0.707, 24.184], [2.798, 9.832, 22.708], [8.203, 9.25, 19.452], [1.049, 8.712, 22.415], [2.801, 5.954, 24.188], [6.3, 4.587, 22.712], [2.802, 10.127, 20.625], [4.542, 0.991, 20.123], [6.912, 6.718, 15.548], [6.298, 9.835, 22.714], [9.802, 4.585, 22.716], [2.77, 8.858, 19.074], [4.256, 7.576, 19.112], [4.831, 4.58, 18.565], [8.393, 7.732, 16.308], [6.353, 2.628, 17.061], [2.797, 3.144, 24.245], [9.757, 4.784, 20.296], [4.549, 3.47, 22.428], [8.77, 1.638, 18.223], [1.216, 7.928, 19.782], [4.697, 5.93, 20.178], [4.316, 2.07, 18.262], [9.798, 0.704, 24.182], [4.55, 8.718, 22.429], [1.048, 0.738, 22.23], [5.414, 0.895, 14.952], [1.043, 2.877, 18.931], [8.048, 5.997, 22.234], [9.509, 7.193, 20.28], [7.847, 6.014, 19.954], [9.799, 3.146, 24.242], [6.297, 5.956, 24.186], [2.838, 4.956, 20.512], [8.049, 2.001, 23.811], [9.586, 3.326, 18.7], [8.048, 8.718, 22.427], [2.797, 0.702, 24.18], [4.548, 1.997, 23.813], [5.191, 7.525, 15.268], [7.693, 4.36, 18.576], [9.98, 8.364, 17.724], [4.501, 0.08, 13.796], [3.988, 9.13, 14.38], [1.708, 10.034, 16.667], [7.518, 7.149, 18.193], [6.747, 0.16, 18.166], [8.146, 9.449, 15.462], [6.324, 7.276, 20.398], [4.867, 3.916, 13.84], [6.137, 10.121, 20.589], [9.695, 2.043, 20.467], [9.579, 3.323, 13.835], [6.354, 2.253, 12.107], [6.21, 3.381, 18.5], [3.289, 1.05, 12.97], [4.352, 10.104, 18.622], [0.971, 5.981, 20.127], [9.629, 2.67, 12.197], [5.381, 7.187, 13.262], [9.848, 8.608, 19.392], [4.458, 4.152, 11.143], [1.474, 10.518, 18.342], [2.181, 8.242, 17.029], [8.685, 4.796, 13.917], [5.599, 3.83, 12.449], [5.569, 8.917, 16.738], [9.311, 0.116, 14.502]]}, "run_times": ["melt and quench of 2 cells with the learned potential PET-MAD, 64 runs (170 atoms): 3,135 to 6,532 s each on 4 vCPUs (AMD EPYC).", "r²SCAN relaxation, 127 runs (170 atoms): 95 to 1,466 s each on 16 vCPUs (AMD EPYC, Intel Xeon).", "HSE06 single point, 4 runs (170 atoms): 606 to 835 s each on 16 vCPUs (AMD EPYC)."]}